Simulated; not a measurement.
{"formula": "AgRhSe2", "space_group": "P6_3/mmc", "property": "band gap under pressure", "method": {"name": "r²SCAN, from cells of slightly less and more volume with the shape and atoms relaxed, at 0 K", "program": "dft", "known_error": "In our tests of r²SCAN on nine mostly stiff crystals without moments, the gap's dE/d ln V was on average 1.0 eV from the measured one and its dE/dP 7 meV per GPa, though a soft crystal's error per GPa can be many times that."}, "notes": ["The remaining notes are on the crystal's structure and ground state.", "r²SCAN puts Cu's and Ag's filled d levels too high, so such a compound's gap is typically 0.6 to 1.1 eV too narrow, and can close."], "values": {"gap_slope_with_pressure_meV_per_GPa": -21.9, "gap_slope_with_log_volume_eV": 1.67, "least_direct_gap_slope_with_log_volume_eV": 1.6, "hydrostatic_bulk_modulus_GPa": 76.3}, "structure": {"cell": {"a": 3.704, "c": 15.034}, "sites": [["Ag", "2c", "1/3", "2/3", 0.25], ["Rh", "2a", 0, 0, 0], ["Se", "4f", "1/3", "2/3", 0.0842]], "relaxed_in": "r²SCAN", "starting_structure": "a calculated one from the Alexandria database"}, "ground_state": {"method": "r²SCAN", "program": "dft", "energy_above_hull_meV_per_atom": 32, "band_gap_eV": 0.41, "magnetic_order": "none"}, "notes_on_the_results": {"notes": ["With 2% less and more volume (steps of 0.02 in ln V), and the shape and atoms relaxed, the pressure changes by +1.59 and −1.47 GPa, which is a bulk modulus of 76.3 GPa. Each 1% of volume changes a by 0.44% and c by 0.12%.", "The r²SCAN gap changes by −35 meV when squeezed and by +32 meV when stretched, so dE/d ln V is 1.67 eV and dE/dP is −21.9 meV per GPa.", "The least direct gap changes by −33 meV when squeezed and by +31 meV when stretched, so its dE/d ln V is 1.60 eV and its dE/dP is −21.0 meV per GPa."]}, "run_times": {"this_property": ["r²SCAN relaxation in a fixed cell, 5 runs (8 atoms, 300 k-points): from 10 s (1 step) to 18 s (3 steps) on 4 vCPUs (Intel Xeon), summing to 71 s.", "r²SCAN single point with band energies, 3 runs (8 atoms, bands at 29 k-points): from 17 s (243 k-points) to 18 s (162 k-points) on 4 vCPUs (Intel Xeon), summing to 52 s.", "Together these used 8.2 vCPU-minutes."]}}